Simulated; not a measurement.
{"formula": "Zn2SiO4", "space_group": "Pnma", "property": "point defect", "of": {"defect": "interstitial Si"}, "method": {"name": "HSE06 supercell at one k-point, with the atoms held where r²SCAN left them after a search in PBEsol, and corrected for its size", "program": "VASP 6.6.1, with our DFT code for the band gap and the permittivities, and pydefect 0.10.1 for the correction", "known_error": "This sort of defect wasn't checked systematically, but donors' levels deeper than 0.1 eV were 0.3 eV from measured ones on average, and anion vacancies' 0.5 eV."}, "notes": ["Charges from +4 to 0 were calculated, in a supercell of 112 atoms whose images lie 12.1 Å apart. There, at one mean-value k-point, away from Γ, VASP relaxed 19 defect structures with PBEsol, and then, with r²SCAN, the best at each charge that the defect held. A relaxation stops, often at its first step in the second functional, once it is predicted to gain under 4 meV more in the first or 8 meV in the second, and that gain is counted. One that runs out of steps may have up to 50 meV left. The size correction (after Kumagai and Oba) uses a static permittivity of 6.2 to 6.8 by axis.", "The remaining notes are on the crystal's structure and ground state.", "The measured crystal that matches it was made under high pressure, and may be only metastable at normal pressure.", "A real form can lie above another if it is made at high pressure or temperature. DFT can also misrank two forms, as r²SCAN puts rutile above anatase, and hcp Co above bcc.", "The gap in r²SCAN is typically 20 to 30% too narrow, by our tests."], "caution": "Some of these results are doubtful; see the notes after them.", "values": {"host_band_gap_eV": 4.71, "stable_charges": null, "transition_levels": [{"charges": "+4/+2", "above_valence_band_eV": 2.9, "below_conduction_band_eV": 1.81}, {"charges": "+2/0", "above_valence_band_eV": null, "below_conduction_band_eV": null}]}, "structure": {"cell": {"a": 10.279, "b": 6.657, "c": 5.064}, "sites": [["Zn", "8d", 0.156, 0.0004, 0.1755], ["Si", "4c", 0.4079, 0.25, 0.1767], ["O", "4c", 0.0606, 0.25, 0.2383], ["O", "4c", 0.3878, 0.25, 0.8567], ["O", "8d", 0.1629, 0.5497, 0.795]], "relaxed_in": "r²SCAN", "starting_structure": "a measured one from the Crystallography Open Database"}, "ground_state": {"method": "r²SCAN", "program": "our DFT code", "energy_above_hull_meV_per_atom": 14, "magnetic_order": "none"}, "notes_on_the_results": {"notes": ["VASP then ran HSE06 on five of the defect's structures and on the perfect cell, with the atoms held. Those are the states that were stable in r²SCAN or might become so, and the hybrid hasn't tested any other charge. The valence-band top is the perfect cell's highest level, moved by r²SCAN's step from its k-point to the true top, and the gap of 4.7 eV is HSE06's by our DFT code.", "As the Fermi level rises through the gap, the defect's charge seems to go from +4 to +2, then 0. (+4/+2) lies 2.90 eV above the valence-band top and 1.81 eV below the conduction-band bottom. It takes more than one electron at once (negative U), and there the charge +3 lies 0.36 eV higher. (+2/0) isn't settled: at a charge of +1, no state was found that holds its electron, but with a calculated band mass of 0.38 free-electron masses that would be bound too tightly for a hydrogen-like model. Whatever that state's energy, the charges +2 and 0 cross 3.80 eV above the valence-band top and 0.91 eV below the conduction-band bottom. The charge of 0 may not be stable at all, since the state at a charge of +1 may lie lower. No negative state was found to be stable in the gap.", "Counting from the valence-band top, the study from r²SCAN's energies, in the same gap, has (+4/+2) at 2.81 eV; (+2/0) unsettled at 3.69 eV.", "At a charge of +2, it has 3 O at 1.73 to 1.79 Å, and one Zn atom has moved 3.1 Å away from it. At a charge of 0, it has 3 O at 1.59 to 1.83 Å, and one O atom has moved 1.5 Å off its site. At a charge of +4, it has 4 O at 1.62 to 1.71 Å, and one Zn atom has moved 3.2 Å away from it.", "No run was made at a negative charge, since the search stops where PBEsol shows no level of the defect's own for more electrons, so such a state isn't ruled out.", "These further numbers aren't settled. By HSE06's own states, at +4, +3, +2, +1 and 0, (+2/+1) lies 0.48 eV inside the conduction band.", "Only its likeliest places were calculated, so a lower one may have been missed. At a charge of +2 and +4 it has pushed one Zn so far that it may have taken that atom's site, and left that atom as the interstitial. The two may then cost less apart. Only the nearest neighbours are listed, so longer bonds may be left out.", "HSE06 often makes so wide a gap too narrow, by a few tenths of an eV or, in the widest, by over 2 eV, so levels may lie further from one edge or both than is given, and one just inside the true gap may be missed.", "The remaining notes are on the crystal's structure and ground state.", "The crystal lies 14 meV per atom above another structure of this formula, a measured one (COD 9007627) in space group R-3."]}, "run_times": {"this_property": ["Our DFT code, r²SCAN single point (28 atoms, 36 k-points): 15 s on 4 vCPUs (AMD EPYC).", "Our DFT code, HSE06 single point (28 atoms, 18 k-points): 49 s on 16 vCPUs (AMD EPYC).", "Our DFT code, r²SCAN single point with band energies (28 atoms, 64 k-points, bands at 4 k-points): 20 s on 4 vCPUs (AMD EPYC).", "Our DFT code, r²SCAN DFPT Γ-point phonons, permittivity and Born charges with their ground state (28 atoms, 36 k-points, further k-points of its own for the field's response): 82 s on 16 vCPUs (AMD EPYC).", "pydefect, finite-size charge corrections, 22 runs: 2 to 3 s each on 4 vCPUs (AMD EPYC), summing to 54 s.", "Its runs, timed or not, include those on the perfect crystal, and the semilocal search for the defect's structures."]}}